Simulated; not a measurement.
{"formula": "LiCoO2", "space_group": "R-3m", "property": "the elastic constants, and the bulk, shear and Young's moduli", "method": {"name": "small strains, starting from the crystal as relaxed in r²SCAN+rVV10", "program": "our DFT code", "run_in": "r²SCAN+rVV10", "as_run": ["Our DFT code strained the relaxed crystal, in r²SCAN+rVV10."], "by_quantity": ["bulk modulus: r²SCAN+rVV10, Hill's mean"], "in_general": "The cell is strained slightly along each independent direction, its atoms are relaxed, and the elastic constants are read from the stresses, in the ground state's own method and magnetic order. The moduli are Hill's means for a dense polycrystal at 0 K. They say how a perfect crystal gives at first, and nothing of when it yields or breaks. Our DFT code, VASP or ABINIT gives the forces and stresses, and our own scripts fit the constants to them. Outside our DFT code they also relax the atoms, and they correct VASP's stress for its cutoff."}, "notes": ["Our DFT code strained the relaxed crystal, in r²SCAN+rVV10."], "values": {"bulk_modulus_in_GPa": 169, "shear_modulus_in_GPa": 106, "Young's_modulus_in_GPa": 263}, "structure": {"cell": {"a": 2.802, "c": 13.874}, "sites": [["Li", "3a", 0, 0, 0], ["Co", "3b", 0, 0, 0.5], ["O", "6c", 0, 0, 0.24]], "relaxed_in": "r²SCAN+rVV10", "starting_structure": "a measured one from the Crystallography Open Database"}, "notes_on_the_results": {"notes": ["Elastic constants in GPa (atoms relaxed under strains of about 1%, x along a and y in the plane of a and b): C₁₁ = 407, C₁₂ = 111, C₁₃ = 72.2, C₃₃ = 246, C₄₄ = 72.6, C₁₄ = −1.5.", "A polycrystal, by Hill's mean: bulk modulus 169 GPa, shear modulus 106 GPa, Young's modulus 263 GPa, Poisson's ratio 0.24."]}, "run_times": {"this_calculation": ["Our DFT code, r²SCAN+rVV10 relaxation in a fixed cell for the elastic constants, 4 runs (4 atoms, 500 k-points): from 10 s (3 steps) to 19 s (4 steps) on 4 vCPUs (Intel Xeon), summing to 55 s."]}}